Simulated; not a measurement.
{"material": "amorphous SiO₂/largely crystalline HfO₂ with an oxide layer of 50% Ca and 50% Ta", "family": "dipole layers between amorphous silica and largely crystalline hafnia", "design": {"dopant": "Ta", "codopant": "Ca", "share": 50}, "added_cations_1e14_per_cm2": {"Ca": 3.63, "Ta": 3.63}, "method": "Learned potentials made this structure. NEP89 quenched the two films, and PET-MAD relaxed them, and then, with every mass set to 25 u, melted the middle of the stack at 5000 K, held it at 3200 K for 4.5 ps, cooled it to 1400 K in 9 ps and then to 100 K, and relaxed it. r²SCAN at 500 eV (PAW, Γ point, dipole correction) then relaxed it for up to 12 steps, towards 0.12 eV/Å. Atoms tagged 0 stayed where the potentials put them, and those tagged 2 moved as one body. The undoped stacks' and crystalline oxides' values were calculated beforehand in the DFT code, with the same PAW files. A threshold shift is the vacuum step of a blank, which is the same stack with a layer of HfO₂, less this stack's.", "check_against_measurements": "This method missed its check: for six elements, differences between mean shifts were 0.32 V off, where 0.25 was allowed and predicting no change gives 0.44. That supports a large change's direction, and not its size. The other quantities are unchecked. No measured shift was compared for Ca.", "limits": "There is no silicon channel, gate metal or fixed charge, and the layer was put at the interface by hand. The potentials have no explicit long-range electrostatics. PET-MAD's energies favour large dipoles more than r²SCAN's do, so it probably exaggerates differences between layers. The slab's free faces can set its gap. The melt's height is fixed by an assumed volume for each oxide, which the added thickness mostly repeats.", "note": "This is one small glass. Its step scatters from glass to glass by 0.6 to 1.2 V, depending on the layer, so only the mean of many is a prediction. A state's shares are as the DFT code divides it among the atoms, and another division would give other shares.", "zero_of_the_shifts": "The blank only adds HfO₂ to HfO₂, which should shift nothing, yet its vacuum step lies 0.26 ± 0.05 V from that of the stack with no layer, for an unknown cause. So the zero of these shifts is unsure by about that much, and those from the blank were mostly more negative than the measured ones.", "threshold_shift_of_all_cells_V": {"mean": -0.554, "standard_error": 0.076, "cells": 128, "mean_from_the_stack_with_no_layer": -0.289}, "r2SCAN": {"vacuum_step_hafnia_less_silica_eV": -0.076, "slab_gap_eV": 3.831, "highest_filled_state_shares": {"Si": 0.0, "O": 0.96, "Hf": 0.04, "Ta": 0.0, "Ca": 0.0}, "lowest_empty_state_shares": {"Si": 0.01, "O": 0.37, "Hf": 0.05, "Ta": 0.55, "Ca": 0.02}, "threshold_shift_V": -1.342, "largest_force_left_eV_per_angstrom": 0.077, "dopants": {"Ca": {"effective_coordination_number": 4.72, "oxygen_bond_angstrom": 2.337, "share_of_its_oxygens_on_Si": 0.39, "share_of_its_oxygens_on_Hf": 0.5}, "Ta": {"effective_coordination_number": 5.39, "oxygen_bond_angstrom": 1.978, "share_of_its_oxygens_on_Si": 0.09, "share_of_its_oxygens_on_Hf": 0.77}}, "Si_O_Si_bridges": 45, "oxygens_on_one_Si": 6, "O_O_bonds": 0}, "structure_from_the_learned_potentials": {"cell_angstrom": [10.5, 10.5, 29.0], "elements": "Si O O Si Si Si Si O O Si Si O Si O O O O O O Si O O Si O O O O Si O Si O Si O O O O O O Si O O O Si O Si O Si Si O Si O Si Si O O Si O O O O O O O Si O Si O O O O O O O O O Hf Hf Hf O O O Hf O Hf O Hf O Hf Hf Hf O O O Hf O O Hf Hf O O Hf Hf O O O Hf O O Hf O O Hf O O O O O Hf Hf O O Hf O O Hf O O Hf Hf O O O O O O O O O O O Hf O O O O Ta Ca O O O O O O O O Ta Ta Ca O O Ca O O O Ca Ta", "tags": "0001100000110101011101100110010111110111010011111000110111100100101010101212122222122221221121121121212111221112112121221122122221112112112111221111111111111111111111", "positions_angstrom": [[0.76, 0.581, 5.937], [4.452, 4.374, 8.102], [8.65, 3.185, 6.826], [3.402, 3.426, 12.101], [9.704, 4.842, 10.576], [4.683, 7.5, 6.636], [5.706, 1.906, 6.029], [0.191, 9.733, 6.643], [2.17, 0.05, 5.284], [8.631, 1.666, 6.236], [7.183, 6.528, 10.628], [4.665, 8.235, 10.636], [9.533, 9.768, 7.786], [0.514, 6.045, 14.069], [4.379, 6.017, 6.023], [0.638, 5.566, 10.803], [1.183, 1.844, 6.862], [0.955, 0.307, 11.413], [9.46, 3.647, 11.663], [7.745, 0.156, 12.688], [5.341, 3.475, 5.764], [5.75, 10.166, 9.383], [5.98, 4.958, 12.797], [3.704, 10.429, 7.539], [3.813, 7.754, 7.992], [3.007, 9.981, 9.922], [8.674, 6.033, 10.934], [9.352, 4.511, 7.429], [2.787, 3.875, 6.126], [2.001, 5.709, 13.603], [4.206, 8.718, 5.646], [8.585, 3.192, 12.992], [10.126, 9.865, 9.308], [7.392, 4.26, 13.278], [9.602, 2.993, 14.268], [8.967, 10.125, 11.738], [7.197, 1.58, 5.486], [7.146, 8.126, 10.969], [3.582, 3.442, 9.164], [5.7, 6.287, 13.623], [8.646, 0.603, 7.479], [3.514, 4.107, 10.636], [1.56, 3.396, 7.073], [2.054, 3.38, 8.618], [3.452, 8.386, 9.495], [2.26, 4.141, 13.073], [1.298, 7.009, 11.096], [2.618, 0.24, 11.409], [0.253, 8.225, 11.326], [7.62, 7.162, 7.785], [9.89, 1.242, 5.243], [4.726, 0.668, 8.569], [5.983, 9.238, 10.717], [2.914, 1.854, 11.928], [8.622, 8.436, 7.782], [10.298, 9.738, 10.917], [6.901, 6.546, 9.065], [4.042, 1.882, 9.447], [4.821, 3.77, 12.838], [9.582, 4.357, 9.026], [0.354, 4.46, 6.794], [6.29, 10.222, 11.983], [4.675, 0.869, 5.309], [4.265, 4.461, 6.478], [7.8, 10.084, 14.188], [3.661, 10.243, 5.914], [2.223, 7.426, 9.854], [8.454, 5.859, 7.2], [2.327, 6.761, 12.353], [5.608, 1.663, 7.646], [6.146, 5.468, 11.248], [6.298, 7.531, 6.898], [2.767, 5.876, 17.737], [6.458, 1.414, 23.754], [10.029, 8.464, 20.004], [5.02, 1.413, 22.229], [6.572, 1.517, 17.437], [10.276, 4.909, 22.224], [6.133, 10.162, 21.942], [8.903, 4.908, 23.693], [3.607, 6.669, 21.749], [10.27, 1.413, 22.226], [5.32, 6.651, 18.671], [5.018, 8.415, 22.234], [3.605, 10.166, 21.746], [7.606, 10.162, 23.326], [8.865, 3.153, 21.741], [3.493, 6.696, 19.62], [7.608, 6.661, 23.327], [7.609, 3.158, 23.324], [9.862, 9.868, 17.8], [9.912, 1.365, 20.146], [3.647, 8.418, 23.706], [1.079, 4.646, 18.458], [10.098, 4.83, 20.015], [8.859, 6.663, 21.742], [0.917, 8.629, 18.303], [8.756, 10.174, 19.532], [1.206, 8.414, 23.754], [3.632, 8.321, 18.079], [2.356, 6.663, 23.331], [8.755, 3.063, 19.612], [6.142, 3.162, 21.933], [2.424, 3.129, 18.145], [7.65, 3.489, 17.573], [3.534, 9.989, 19.623], [0.892, 3.161, 21.934], [6.464, 4.909, 23.754], [10.357, 6.509, 15.917], [7.499, 1.372, 19.293], [5.471, 5.065, 16.557], [2.358, 3.161, 23.328], [2.482, 1.582, 15.543], [3.45, 9.279, 15.413], [0.885, 6.663, 21.94], [4.874, 8.564, 20.149], [0.883, 10.164, 21.94], [8.752, 6.643, 19.496], [2.354, 10.164, 23.33], [8.899, 8.413, 23.697], [5.274, 3.106, 18.3], [5.931, 8.569, 18.142], [3.649, 1.414, 23.703], [3.614, 3.16, 21.745], [3.693, 3.242, 19.654], [6.134, 6.664, 21.943], [1.212, 4.91, 23.754], [10.27, 8.414, 22.226], [5.025, 4.91, 22.23], [2.335, 4.974, 20.018], [4.997, 1.48, 16.116], [10.08, 3.115, 18.054], [8.855, 10.164, 21.74], [4.88, 4.862, 20.068], [4.231, 1.364, 20.15], [6.459, 8.412, 23.757], [2.128, 8.356, 19.924], [8.351, 1.581, 16.215], [1.206, 1.416, 23.755], [7.559, 8.468, 19.47], [3.51, 7.262, 16.412], [0.529, 4.537, 16.362], [3.652, 4.912, 23.699], [8.899, 1.408, 23.699], [5.464, 7.914, 16.271], [8.875, 9.995, 15.857], [1.03, 1.498, 13.882], [8.997, 8.046, 15.716], [3.156, 9.856, 12.578], [7.582, 4.819, 19.816], [3.1, 6.133, 14.71], [7.31, 10.021, 17.271], [10.41, 0.065, 15.108], [1.39, 7.811, 16.448], [7.871, 1.771, 12.657], [3.448, 0.301, 16.459], [9.257, 3.435, 16.295], [3.777, 3.564, 16.271], [4.934, 10.449, 18.076], [8.704, 5.123, 15.742], [4.175, 8.103, 13.342], [7.596, 6.366, 17.845], [2.219, 10.415, 17.997], [10.4, 6.635, 18.131], [6.963, 6.506, 15.514], [6.194, 4.963, 18.341]]}, "structure_after_r2SCAN": {"cell_angstrom": [10.5, 10.5, 29.0], "elements": "Si O O Si Si Si Si O O Si Si O Si O O O O O O Si O O Si O O O O Si O Si O Si O O O O O O Si O O O Si O Si O Si Si O Si O Si Si O O Si O O O O O O O Si O Si O O O O O O O O O Hf Hf Hf O O O Hf O Hf O Hf O Hf Hf Hf O O O Hf O O Hf Hf O O Hf Hf O O O Hf O O Hf O O Hf O O O O O Hf Hf O O Hf O O Hf O O Hf Hf O O O O O O O O O O O Hf O O O O Ta Ca O O O O O O O O Ta Ta Ca O O Ca O O O Ca Ta", "tags": "0001100000110101011101100110010111110111010011111000110111100100101010101212122222122221221121121121212111221112112121221122122221112112112111221111111111111111111111", "positions_angstrom": [[0.76, 0.581, 5.937], [4.452, 4.374, 8.102], [8.65, 3.185, 6.826], [3.325, 3.275, 12.034], [9.635, 4.77, 10.591], [4.683, 7.5, 6.636], [5.706, 1.906, 6.029], [0.191, 9.733, 6.643], [2.17, 0.05, 5.284], [8.631, 1.666, 6.236], [7.102, 6.41, 10.62], [4.554, 8.15, 10.599], [9.533, 9.768, 7.786], [0.389, 5.808, 13.925], [4.379, 6.017, 6.023], [0.571, 5.476, 10.811], [1.183, 1.844, 6.862], [0.868, 0.19, 11.445], [9.368, 3.513, 11.587], [7.623, 0.007, 12.611], [5.341, 3.475, 5.764], [5.682, 10.089, 9.357], [5.884, 4.768, 12.668], [3.704, 10.429, 7.539], [3.813, 7.754, 7.992], [2.887, 9.906, 9.884], [8.596, 5.948, 10.965], [9.352, 4.511, 7.429], [2.787, 3.875, 6.126], [1.892, 5.522, 13.484], [4.206, 8.718, 5.646], [8.478, 3.017, 12.886], [10.121, 9.842, 9.295], [7.296, 4.096, 13.178], [9.477, 2.741, 14.148], [8.85, 9.982, 11.656], [7.197, 1.58, 5.486], [6.991, 7.989, 11.02], [3.581, 3.431, 9.155], [5.586, 6.114, 13.45], [8.646, 0.603, 7.479], [3.472, 4.064, 10.627], [1.56, 3.396, 7.073], [2.054, 3.38, 8.618], [3.355, 8.33, 9.475], [2.152, 3.967, 12.952], [1.238, 6.919, 11.058], [2.536, 0.113, 11.387], [0.18, 8.124, 11.278], [7.62, 7.162, 7.785], [9.89, 1.242, 5.243], [4.726, 0.668, 8.569], [5.872, 9.13, 10.691], [2.854, 1.717, 11.824], [8.622, 8.436, 7.782], [10.223, 9.638, 10.904], [6.902, 6.525, 9.046], [4.044, 1.873, 9.432], [4.75, 3.565, 12.772], [9.582, 4.357, 9.026], [0.354, 4.46, 6.794], [6.163, 10.139, 11.916], [4.675, 0.869, 5.309], [4.265, 4.461, 6.478], [7.642, 9.853, 14.068], [3.661, 10.243, 5.914], [2.138, 7.338, 9.789], [8.454, 5.859, 7.2], [2.259, 6.647, 12.307], [5.608, 1.663, 7.646], [6.089, 5.257, 11.111], [6.298, 7.531, 6.898], [2.557, 5.556, 17.578], [6.251, 1.046, 23.574], [9.829, 8.117, 19.827], [4.812, 1.045, 22.048], [6.4, 1.183, 17.254], [10.068, 4.54, 22.044], [5.925, 9.794, 21.762], [8.695, 4.539, 23.512], [3.399, 6.3, 21.569], [10.063, 1.044, 22.045], [5.074, 6.302, 18.42], [4.81, 8.046, 22.054], [3.397, 9.798, 21.566], [7.398, 9.793, 23.146], [8.657, 2.785, 21.561], [3.293, 6.338, 19.459], [7.401, 6.293, 23.147], [7.401, 2.79, 23.144], [9.666, 9.536, 17.635], [9.721, 1.003, 19.958], [3.439, 8.05, 23.526], [0.91, 4.294, 18.299], [9.902, 4.478, 19.828], [8.651, 6.295, 21.562], [0.709, 8.287, 18.159], [8.546, 9.838, 19.378], [0.999, 8.045, 23.573], [3.455, 8.024, 17.938], [2.148, 6.295, 23.151], [8.578, 2.713, 19.441], [5.934, 2.793, 21.753], [2.267, 2.79, 17.957], [7.491, 3.154, 17.422], [3.351, 9.633, 19.456], [0.684, 2.792, 21.753], [6.256, 4.541, 23.574], [10.18, 6.196, 15.775], [7.311, 1.028, 19.114], [5.364, 4.685, 16.368], [2.15, 2.793, 23.148], [2.315, 1.308, 15.423], [3.23, 8.998, 15.289], [0.677, 6.295, 21.76], [4.686, 8.196, 19.973], [0.675, 9.796, 21.76], [8.563, 6.306, 19.334], [2.146, 9.796, 23.15], [8.691, 8.045, 23.517], [5.11, 2.761, 18.14], [5.747, 8.223, 17.971], [3.441, 1.045, 23.523], [3.406, 2.791, 21.565], [3.523, 2.879, 19.475], [5.926, 6.296, 21.763], [1.004, 4.542, 23.574], [10.062, 8.046, 22.046], [4.817, 4.542, 22.05], [2.15, 4.603, 19.855], [4.828, 1.169, 15.947], [9.929, 2.758, 17.89], [8.647, 9.796, 21.56], [4.694, 4.526, 19.878], [4.046, 1.005, 19.963], [6.251, 8.044, 23.576], [1.931, 7.986, 19.752], [8.195, 1.258, 16.058], [0.998, 1.048, 23.575], [7.356, 8.129, 19.31], [3.302, 6.974, 16.297], [0.368, 4.236, 16.209], [3.444, 4.544, 23.518], [8.691, 1.04, 23.519], [5.264, 7.601, 16.076], [8.736, 9.675, 15.729], [0.858, 1.228, 13.807], [8.806, 7.731, 15.54], [3.09, 9.706, 12.522], [7.384, 4.468, 19.638], [2.997, 5.851, 14.6], [7.124, 9.685, 17.097], [10.264, -0.271, 14.951], [1.2, 7.505, 16.3], [7.746, 1.618, 12.538], [3.265, 0.01, 16.336], [9.087, 3.124, 16.166], [3.621, 3.263, 16.084], [4.75, 10.122, 17.896], [8.541, 4.819, 15.623], [4.124, 7.965, 13.348], [7.396, 6.067, 17.699], [2.027, 10.086, 17.849], [10.205, 6.313, 17.964], [6.802, 6.198, 15.37], [6.006, 4.626, 18.181]]}, "run_times": ["melt and quench of 2 cells with the learned potential PET-MAD, 64 runs (166 atoms): 2,098 to 5,606 s each on 4 vCPUs (AMD EPYC, Intel Xeon).", "r²SCAN relaxation, 128 runs (166 atoms): 123 to 838 s each on 16 vCPUs (AMD EPYC, Intel Xeon).", "HSE06 single point, 4 runs (166 atoms): 647 to 908 s each on 16 vCPUs (AMD EPYC, Intel Xeon)."]}